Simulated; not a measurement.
{"formula": "SrCa4Al5Sn", "space_group": "P-6m2", "property": "orbital make-up of the electronic states", "method": {"name": "r²SCAN, with Löwdin's projections of the states", "program": "our DFT code", "known_error": "In our tests on 61 crystals, our DFT code and VASP agreed within 0.05 eV on a centre and 1 point on a share nine times in ten, but another choice of orbitals often changes a share by 10 to 60% of itself, and typically moves a centre by 0.1 eV, or by 0.3 for an early metal's d and 0.7 for a metal's p."}, "notes": ["Our DFT code projects the states on free atoms' orbitals, made orthogonal by Löwdin's method, and our own script averages over energy, so counts and shares are approximate.", "A shell's centre is the mean energy of the middle 80% of its filled states, over all its element's atoms, and its marks are the means around their 10% and 90% points. Its count includes its share of the bonds, so a formally empty shell has one too.", "Energies are from the Fermi level, and states are counted down to −17 eV. A shell may have gaps between its marks, so its centre is a mean and needn't be a level. Weight in a distant band can pull a mark far out, and the centre too.", "Densities of states are of both spins, and are converged to about 5%, except beside narrow peaks and in dips. Those at the Fermi level are averaged over about 0.1 eV, so beside a steep edge they take in its tail.", "The rest of the states lies in shells that aren't named, such as most elements' outer s, or in no orbital, as between the atoms. Most metals' empty p shells aren't projected on, so their neighbours' counts and shares take in part of that weight.", "The empty d shells of Sr and Ca are projected on for the shares, and not for the counts.", "The d shells of Sr and Ca are wide enough to take in part of the neighbours' states, so their weight at the Fermi level can be too high.", "These states are calculated without spin–orbit coupling, which would split Sn 5p."], "structure": {"cell": {"a": 5.617, "c": 10.535}, "sites": [["Sr", "1a", 0, 0, 0], ["Ca", "2h", "1/3", "2/3", 0.3275], ["Ca", "2i", "2/3", "1/3", 0.1949], ["Al", "2g", 0, 0, 0.3011], ["Al", "3k", 0.8287, 0.1713, 0.5], ["Sn", "1c", "1/3", "2/3", 0]], "relaxed_in": "r²SCAN", "starting_structure": "a calculated one from the Open Quantum Materials Database"}, "values": {"filled_shells": {"Al 3p": {"electrons_per_atom": 2.7, "centre_eV": -2.5, "lower_mark_eV": -6.3, "upper_mark_eV": -0.5}, "Sn 5s": {"electrons_per_atom": 1.7, "centre_eV": -6.78, "lower_mark_eV": -7.1, "upper_mark_eV": -5.1}, "Sn 5p": {"electrons_per_atom": 4.1, "centre_eV": -1.3, "lower_mark_eV": -2.4, "upper_mark_eV": -0.5}}, "states_at_the_fermi_level_per_eV_per_atom": 0.37, "mean_states_per_eV_per_atom_in_ranges_from_the_fermi_level": {"−1.5 to 0 eV": 0.58, "−0.3 to 0 eV": 0.46, "0 to 0.3 eV": 0.28, "0 to 1.5 eV": 0.43}, "shares_at_the_fermi_level_percent": {"Al 3p": 41, "Ca 3d": 30, "Sn 5p": 11, "Sr 4d": 6, "the rest": 11}, "states_at_the_fermi_level_per_eV_per_atom_of_its_element": {"Sr 4d": 0.24, "Ca 3d": 0.31, "Al 3p": 0.33, "Sn 5s": 0.017, "Sn 5p": 0.45}}, "ground_state": {"method": "r²SCAN", "program": "our DFT code", "energy_above_hull_meV_per_atom": 59, "magnetic_order": "none"}, "notes_on_the_results": {"notes": ["Within 1.5 eV of the Fermi level the density of states, per eV and atom and averaged over about 0.1 eV, is highest (0.86) at −1.35 eV. It stays above half of that from −2.12 to −0.03 eV, which reaches beyond those 1.5 eV. Within 1.5 eV of the Fermi level it is lowest (0.14) at +0.40 eV."]}, "run_times": {"this_property": ["Our DFT code, r²SCAN single point with density of states, 2 runs (11 atoms, 196 k-points, 1,372-point k-mesh for the density of states): 23 to 33 s each on 16 vCPUs (AMD EPYC).", "Of these, the runs added for the analysis of the shells (methods run: r²SCAN) used 6.1 vCPU-minutes.", "Of these, the runs added for the analysis of the Fermi level (methods run: r²SCAN) used 8.8 vCPU-minutes.", "A calculation may also rest on runs that weren't added for it."]}}